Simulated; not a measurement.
{"formula": "Au8ZnSn2", "space_group": "C2/m", "property": "orbital make-up of the electronic states", "method": {"name": "r²SCAN, with Löwdin's projections of the states", "program": "our DFT code", "known_error": "In our tests on 61 crystals, our DFT code and VASP agreed within 0.05 eV on a centre and 1 point on a share nine times in ten, but another choice of orbitals often changes a share by 10 to 60% of itself, and typically moves a centre by 0.1 eV, or by 0.3 for an early metal's d and 0.7 for a metal's p."}, "notes": ["Our DFT code projects the states on free atoms' orbitals, made orthogonal by Löwdin's method, and our own script averages over energy, so counts and shares are approximate.", "A shell's centre is the mean energy of the middle 80% of its filled states, over all its element's atoms, and its marks are the means around their 10% and 90% points. Its count includes its share of the bonds, so a formally empty shell has one too.", "In our tests against measurement (in arXiv:1505.05245 and arXiv:2007.11150), r²SCAN put the d states of Zn and Cd 1.6 to 3.2 eV too high.", "Energies are from the Fermi level, and states are counted down to −12 eV, or −17 for Zn 3d, Sn 5s and Sn 5p. A shell may have gaps between its marks, so its centre is a mean and needn't be a level. Weight in a distant band can pull a mark far out, and the centre too.", "Densities of states are of both spins, and are converged to about 5%, except beside narrow peaks and in dips. Those at the Fermi level are averaged over about 0.1 eV, so beside a steep edge they take in its tail.", "These states are calculated without spin–orbit coupling, which would split Au 5d and Sn 5p."], "caution": "Some of these results are doubtful; see the notes after them.", "values": {"filled_shells": {"Au 5d": {"electrons_per_atom": 9.7, "centre_eV": -4.62, "lower_mark_eV": -6.4, "upper_mark_eV": -2.9}, "Zn 3d": {"electrons_per_atom": 10.0, "centre_eV": -7.75, "lower_mark_eV": -7.9, "upper_mark_eV": -6.5}, "Sn 5s": {"electrons_per_atom": 1.7, "centre_eV": -7.12, "lower_mark_eV": -9.8, "upper_mark_eV": -1.4}, "Sn 5p": {"electrons_per_atom": 2.7, "centre_eV": -3.85, "lower_mark_eV": -7.1, "upper_mark_eV": -0.6}}, "states_at_the_fermi_level_per_eV_per_atom": 0.29, "mean_states_per_eV_per_atom_in_ranges_from_the_fermi_level": {"−1.5 to 0 eV": 0.33, "−0.3 to 0 eV": 0.29, "0 to 0.3 eV": 0.3, "0 to 1.5 eV": 0.3}, "shares_at_the_fermi_level_percent": {"Sn 5p": 28, "Au 5d": 20, "Sn 5s": 6, "the rest": 46}, "states_at_the_fermi_level_per_eV_per_atom_of_its_element": {"Au 5d": 0.079, "Zn 3d": 0.006, "Sn 5s": 0.096, "Sn 5p": 0.44}}, "structure": {"cell": {"a": 14.263, "b": 4.303, "c": 8.086, "beta": 121.31}, "sites": [["Au", "4i", 0.1232, 0, 0.3829], ["Au", "4i", 0.177, 0, 0.9727], ["Au", "4i", 0.3036, 0, 0.7678], ["Au", "4i", 0.4732, 0, 0.1821], ["Zn", "2a", 0, 0, 0], ["Sn", "4i", 0.3595, 0, 0.3814]], "relaxed_in": "r²SCAN", "starting_structure": "a calculated one from the Alexandria database"}, "ground_state": {"method": "r²SCAN", "program": "our DFT code", "energy_above_hull_meV_per_atom": 41, "magnetic_order": "none"}, "notes_on_the_results": {"notes": ["Within 1.5 eV of the Fermi level the density of states, per eV and atom and averaged over about 0.1 eV, is highest (0.38) at −1.45 eV. Within 1.5 eV of the Fermi level it is lowest (0.25) at the upper end of that range.", "The rest of the states lies in shells that aren't named, such as most elements' outer s, or in no orbital, as between the atoms. At the Fermi level it is so large that the named shells are a poor description. Most metals' empty p shells aren't projected on, so their neighbours' counts and shares take in part of that weight."]}, "run_times": {"this_property": ["Our DFT code, r²SCAN single point with density of states (11 atoms, 9×9×9 k-mesh, 17×17×17 k-mesh for the density of states): 2.4 min on 16 vCPUs (AMD EPYC)."]}}